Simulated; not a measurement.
{"formula": "LaAuIn", "space_group": "Imm2", "property": "relaxed structure and formation energy", "method": {"name": "r²SCAN", "program": "our DFT code", "known_error": "On alloys and other crystals with few anions or none in our tests, it missed measured formation enthalpies by 0.05 eV per atom and volumes by 1.5% on average. Its competing phases and elements may have used any of our builds. Put on one zero, their energies agreed within 0.13 meV per atom in nine of ten, but about one magnetic run in fifty ended in another state."}, "notes": ["A learned potential took the relaxation's first steps, and DFT finished it. No distortion of lower symmetry was looked for, except any that an order of spins or orbitals brings, so the crystal may be unstable against one.", "The values with spin–orbit coupling rest on a further run, with no atom moved. All the others leave it out. In our tests on six compounds, our DFT code and VASP differed by 0.01 eV per atom on average in the coupling's effect on the formation energy.", "The hull is built from a list of measured and predicted phases of these elements, in the same method. Most of those were relaxed by a learned potential and then loosely by DFT, which in a few left the potential's cell as it was.", "In our tests the cohesive energies of 22 transition metals missed by 0.4 eV per atom on average, and a compound carries its elements' errors in proportion.", "The states at the Fermi level are averaged over about 0.1 eV.", "A label such as La1 counts that element's sites, in the structure's order.", "The formation energy is relative to double hcp La, fcc Au and tetragonal In."], "structure": {"cell": {"a": 4.844, "b": 7.709, "c": 8.337}, "sites": [["La", "2a", 0, 0, 0], ["La", "2b", 0, 0.5, 0.0538], ["Au", "4d", 0, 0.2329, 0.3624], ["In", "4d", 0, 0.2978, 0.6953]], "relaxed_in": "r²SCAN", "before_relaxation": {"source": "a calculated one from the Alexandria database", "space_group": "Imm2", "cell": {"a": 4.884, "b": 7.674, "c": 8.381}, "sites": [["La", "2a", 0, 0, 0], ["La", "2b", 0, 0.5, 0.0533], ["Au", "4d", 0, 0.2302, 0.3612], ["In", "4d", 0, 0.2969, 0.6941]]}}, "values": {"formation_energy_eV_per_atom": -0.847, "energy_above_hull_meV_per_atom": 18, "cohesive_energy_eV_per_atom": 4.1, "band_gap_eV": 0.0, "states_at_fermi_level_per_eV_per_atom": 0.44, "unenhanced_sommerfeld_coefficient_mJ_per_K2_per_mol_of_atoms": 1.05, "density_g_per_cm3": 9.62, "volume_Å3_per_atom": 25.94, "magnetic_order": "none", "formation_energy_with_spin_orbit_eV_per_atom": -0.867, "band_gap_with_spin_orbit_eV": 0.0, "states_at_fermi_level_with_spin_orbit_per_eV_per_atom": 0.43, "dimensions_of_bonding": 3, "is_polar": true, "nearest_neighbours_Å": {"Au–In": 2.8, "La–Au": 3.3, "La–In": 3.31}, "neighbours": {"La1": "6 In (4 at 3.31 and 2 at 3.42 Å), 6 Au (4 at 3.38 and 2 at 3.51 Å) and 2 La at 3.88 Å", "La2": "6 Au (2 at 3.30 and 4 at 3.41 Å), 6 In (2 at 3.37 and 4 at 3.54 Å) and 2 La at 3.88 Å", "Au": "3 In (2 at 2.80 and 1 at 2.82 Å), 6 La at 3.30 to 3.51 Å and 1 Au at 3.59 Å", "In": "3 Au (2 at 2.80 and 1 at 2.82 Å), 1 In at 3.12 Å and 6 La at 3.31 to 3.54 Å"}, "lowest_mixture_of_other_formulas": [{"formula": "La2Au2In", "space_group": "P4/mbm", "share_of_atoms": 0.455, "formation_energy_eV_per_atom": -0.899, "structure_is_by_analogy": true}, {"formula": "La3Au2In4", "space_group": "C2/m", "share_of_atoms": 0.273, "formation_energy_eV_per_atom": -0.791, "structure_is_from": "Alexandria"}, {"formula": "La2Au3In4", "space_group": "P-62m", "share_of_atoms": 0.273, "formation_energy_eV_per_atom": -0.724, "structure_is_by_analogy": true}], "energy_above_that_mixture_meV_per_atom": -26}, "measured": ["Measured on LaInAu (P-62m): volume 24.79 Å³/atom (diffraction)."], "notes_on_the_results": {"notes": ["The crystal lies 18 meV per atom above another structure of this formula, a measured one (COD 1510189) in space group P-62m. That structure has a formation energy of −0.866 eV per atom and 25.4 Å³ per atom, and is listed with 9 atoms in its primitive cell. On its own mesh of k-points, that structure's gap is zero in r²SCAN.", "No lower state came from starting with parallel or opposed spins."]}, "run_times": {"relaxation_and_ground_state": ["The learned potential PET-MAD, first guess at the structure, which DFT may not use (6 atoms): 12 s on 4 vCPUs (AMD EPYC).", "Our DFT code, r²SCAN single point, 7 runs (6 atoms): from 6 s (256 k-points, light settings) to 38 s (256 k-points, spin-polarised, light settings) on 4 vCPUs, summing to 2.0 min.", "Our DFT code, r²SCAN single point, 4 runs (12 atoms, 128 k-points, spin-polarised, light settings): 17 to 29 s each on 16 vCPUs (Intel Xeon), summing to 91 s.", "Our DFT code, r²SCAN relaxation (6 atoms, 256 k-points, 6 steps): 15 s on 4 vCPUs (AMD EPYC).", "Our DFT code, r²SCAN single point with band energies (6 atoms, 288 k-points, bands at 231 k-points): 16 s on 16 vCPUs (Intel Xeon).", "Our DFT code, r²SCAN single point with density of states (6 atoms, 144 k-points, 1,152-point k-mesh for the density of states): 33 s on 4 vCPUs (Intel Xeon).", "Our DFT code, r²SCAN+SOC single point with density of states (6 atoms, 144 k-points, 1,152-point k-mesh for the density of states): 24 s on 16 vCPUs (Intel Xeon).", "Together these used 47 vCPU-minutes."]}}